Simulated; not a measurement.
{"formula": "Ca3PN", "space_group": "Pm-3m", "property": "Seebeck coefficient against doping and temperature", "of": {"carriers": "electrons"}, "method": {"name": "Boltzmann equation at a constant relaxation time, on HSE06's bands with spin–orbit coupling, as our own script fitted them to its levels and r²SCAN's", "program": "The DFT code and BoltzTraP2 26.3.1"}, "notes": ["BoltzTraP2 interpolated the bands from 56 k-points that symmetry leaves distinct, and misses further points near the edges by about 1 meV.", "Each mass is that of one parabolic band with as many electrons and the same conductivity or Seebeck coefficient.", "While one sign of carrier conducts, the coefficient depends on how the relaxation time changes with energy, and not on its length. The second set of values has scattering in proportion to the density of states, which in doped crystals missed measurements by more, nearly always falling short, and sometimes had the wrong sign.", "The highest power factor is sought among the dopings of 10¹⁷ to 10²¹ per cm³ that give the coefficient the carriers' own sign, and leave the Fermi level within 0.5 eV of the gap.", "Doping only moves the Fermi level in the static crystal's bands, which is crude at 10²¹ per cm³. Phonon drag and polarons are left out, and whether the crystal can be so doped or so heated isn't calculated.", "The remaining notes are on the crystal's structure and ground state.", "A real form can lie above another if it is made at high pressure or temperature. DFT can also misrank two forms, as r²SCAN puts rutile above anatase, and hcp Co above bcc.", "The gap in r²SCAN is typically 20 to 30% too narrow, by our tests."], "caution": "Some of these results are doubtful; see the notes after them.", "structure": {"cell": {"a": 4.699}, "sites": [["Ca", "3c", 0, 0.5, 0.5], ["P", "1a", 0, 0, 0], ["N", "1b", 0.5, 0.5, 0.5]], "relaxed_in": "r²SCAN", "starting_structure": "a calculated one from the Materials Project"}, "values": {"net_doping_per_cm3": [1e+18, 1e+19, 1e+20, 1e+21], "seebeck_coefficient_microvolt_per_K": {"300 K": [-437, -244, -88, -24], "600 K": [-530, -333, -153, -47], "900 K": [-586, -389, -202, -70]}, "seebeck_coefficient_with_scattering_by_density_of_states_microvolt_per_K": {"300 K": [-384, -195, -54, -8], "600 K": [-474, -279, -106, -19], "900 K": [-528, -331, -148, -32]}, "conductivity_over_relaxation_time_1e18_per_ohm_m_s": {"300 K": [0.072, 0.72, 6.7, 50], "600 K": [0.067, 0.67, 6.3, 50], "900 K": [0.063, 0.62, 6.0, 49]}, "undoped_seebeck_coefficient_microvolt_per_K": {"900 K": -77}, "undoped_seebeck_coefficient_with_scattering_by_density_of_states_microvolt_per_K": {"900 K": -238}, "undoped_conductivity_over_relaxation_time_1e18_per_ohm_m_s": {"900 K": 0.0003}, "undoped_carriers_of_each_sign_per_cm3": {"900 K": 2600000000000000.0}, "fermi_level_above_the_conduction_band_bottom_eV": {"300 K": [-0.07, 0.0, 0.11, 0.46], "600 K": [-0.19, -0.07, 0.09, 0.45], "900 K": [-0.34, -0.15, 0.05, 0.44]}, "conductivity_mass_in_electron_masses": {"300 K": [0.39, 0.39, 0.42, 0.56], "600 K": [0.42, 0.42, 0.45, 0.57], "900 K": [0.45, 0.45, 0.47, 0.58]}, "seebeck_mass_in_electron_masses": {"300 K": [0.65, 0.65, 0.66, 0.78], "600 K": [0.66, 0.66, 0.68, 0.8], "900 K": [0.69, 0.69, 0.7, 0.81]}, "highest_power_factor_over_relaxation_time_1e10_W_per_m_K2_s": {"300 K": 5.5, "600 K": 15, "900 K": 28}, "doping_at_that_power_factor_per_cm3": {"300 K": 5e+19, "600 K": 1e+20, "900 K": 3e+20}, "seebeck_coefficient_at_that_power_factor_microvolt_per_K": {"300 K": -131, "600 K": -136, "900 K": -129}, "gap_of_these_bands_eV": 1.61}, "ground_state": {"method": "r²SCAN", "program": "dft", "energy_above_hull_meV_per_atom": 28, "magnetic_order": "none"}, "notes_on_the_results": {"notes": ["The bands are r²SCAN's, corrected by a fit to HSE06's own levels at 41 k-points. Near the edges the fit misses a point that is left out of it by about 8 meV, on average.", "The bands have a gap of 1.61 eV, against a gap of 1.13 eV in r²SCAN with spin–orbit coupling.", "Within 0.3 eV of their bottom, the conduction bands have minima at Γ (one valley, shared by 2 bands).", "The undoped values hang on the gap, and the coefficient above all on the assumption that electrons and holes have the same relaxation time. At 900 K they hold only for a perfect crystal, since a real one's defects can outnumber so few carriers. At 900 K the coefficient can be tens of μV/K off, since the sums count no state over 18 kT from the Fermi level. At 300 and 600 K the gap is too wide for the sums to give them.", "The remaining notes are on the crystal's structure and ground state.", "The crystal lies 28 meV per atom above another structure of this formula, one built by analogy with a form of Ca₃AsN, in space group Pnma."], "on_the_method": {"known_error": "In our only tests with gaps over 1 eV in r²SCAN, on three oxides and TiCoSb, whose gaps reach 2.2 eV, it fell short of all 14 measured coefficients, typically by a third."}}, "run_times": {"this_property": ["r²SCAN+SOC single point with band energies, 4 runs (5 atoms, 5×5×5 k-mesh): from 9 s (bands at 10 k-points) to 17 s (bands at 31 k-points) on 4 vCPUs (AMD EPYC), summing to 53 s.", "Gaussian-process model of a hybrid's correction to the bands, 3 runs: 1 s each on 4 vCPUs (AMD EPYC), summing to 3 s.", "HSE06+SOC single point with band energies, 2 runs (5 atoms, 5×5×5 k-mesh, light settings): 50 s (bands at 11 k-points) and 67 s (bands at 20 k-points) on 16 vCPUs (AMD EPYC).", "BoltzTraP2, band interpolation and Boltzmann transport (5 atoms, 9 bands, 56 irreducible k-points): 4 s on 4 vCPUs (AMD EPYC).", "BoltzTraP2, band interpolation and search for valleys (5 atoms, 9 bands, 56 irreducible k-points): 3 s on 4 vCPUs (AMD EPYC).", "Together these used 35 vCPU-minutes."]}}